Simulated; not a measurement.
{"title": "Selective deposition: AlMe₂(OiPr) [isopropoxodimethylaluminium] on a layer of the inhibitor aniline on bare Ru(0001)", "layer": {"each_molecule_binds_by": "aniline → C₆H₆N* + ½ H₂", "molecules_in_the_full_cell": 3, "molecules_per_nm2": 1.9, "note": "The layer is taken as given here, whether or not it would form and last at a process's temperature."}, "notation": "A star marks what is bound to the surface, and an inhibitor's group is written as its formula in square brackets.", "series": [{"series": "Selective deposition: AlMe₂(OiPr) [isopropoxodimethylaluminium] on a layer of aniline on each surface", "what_changes": "the surface"}, {"series": "Selective deposition: each precursor on a layer of aniline on bare Ru(0001)", "what_changes": "the precursor"}, {"series": "Selective deposition: AlMe₂(OiPr) [isopropoxodimethylaluminium] on a layer of each inhibitor on bare Ru(0001)", "what_changes": "the inhibitor"}], "method": {"slab": "The slab was cut from the bulk crystal, with 4 atomic layers. The lowest 2 are held at the bulk's places. Its pattern was then repeated in a wider cell. Learned potentials proposed the layer's packing. For this record DFT relaxed all but the 50 held atoms of the slab's 139 (Ru₁₀₀C₁₈H₁₈N₃), in a periodic cell of 13.49 by 13.49 Å at 120° (1.57 nm²) that is 25 Å high. Those atoms and that height are the full layer's.", "dft": "Plane-wave PAW DFT, with a cutoff of 540 eV (around which the plane waves fade out), a 2×2 mesh of k-points shifted from Γ by 0.5 and 0.5 of a step, Gaussian smearing of 0.2 eV and a dipole correction. Each gas is one molecule in a box, at the same cutoff. Structures were converged on r²SCAN+rVV10's own forces, to 0.05 eV/Å, or at worst 0.1, unless a doubt says otherwise, by our optimiser, in which a learned potential only chooses the next point. Each energy is then a single point with a search for lower electronic states, magnetic ones included. The values in optB88-vdW and rev-vdW-DF2 are such single points on r²SCAN+rVV10's structures, and not those methods' own minima or saddles.", "search": "The structures were proposed by the potential PET-MAD (PET-MAD-S 1.6, learned from r²SCAN without spin), with D3(BJ) added. For binding, the whole precursor was dropped on the layer from up to 32 starts, and the lowest were briefly annealed with the layer. A reaction's own start counts as bound too, unless the potential's way in to it has a hump that would hinder it. A lower start behind such a hump is noted, or listed as a reaction if it binds by over 1.8 eV. Each search's energies count from the lowest, in DFT, of a few forms of the layer alone, among them any lower one that it had itself made. These reactions were searched, unless a note says otherwise: the sort that is fastest on the clean face and up to two others, at the roomiest places that the layer leaves, and the likeliest of a few sorts of attack on the inhibitor. For each, the precursor was lowered into the layer from up to 32 starts, held with its bonds half made, and annealed. The lowest structures were climbed to saddles, or scanned along those bonds. Where the top was low, the precursor was also drawn back out by stages, to look for a higher point on its way in. DFT then converged the best path's top and its products, but didn't follow the path between them. A saddle has a negative curvature in DFT along the reacting bonds, and may have soft unstable motions besides. Where none was reached, the top is a structure that springs held, without the springs' energy, which can lie above or below the true saddle. Where the way in has a top too, the values are for the one whose free energy at 500 K is estimated to be higher, and each rate takes whichever is higher by its own method and temperature. A second learned potential also annealed some of the best structures, and its structure is used where DFT found that clearly lower. A lower pose or path, or another reaction altogether, may exist.", "states": "All of these are r²SCAN+rVV10's, unless a key names another method. An atom's number is its place in the cell, and a bonded neighbour is any atom within about 1.3 times the sum of the covalent radii, which at a saddle can be a mere contact. Energies count from the surface before the step, with any arriving gas far away. The dipole is the whole cell's, and is positive where its positive end is on top. The room above a site is the mean distance to the inhibitors' nearest heavy atom from points 1.5, 3 and 4.5 Å above it, each counted up to 6 Å. Positions are those of the precursor and the atoms that hold it, with the vacuum along +z.", "rates": "Rates are by transition-state theory, from each named method's energies on r²SCAN+rVV10's structures, with a value for each temperature. The spread is the range of the methods' logarithms. rev-vdW-DF2 and optB88-vdW are close kin, so their agreement shows little. Gases are ideal, with their translation, rigid rotation, symmetry number and spin. Estimated vibrations come from a rule of ours, which turns a gas's rigid motions into soft vibrations and is fitted to calculated ones, so their prefactors are only typical ones. On 919 calculated states, most of them outside that fit, it misses the free energy's thermal part by 12% on average (about 13-fold in a rate at 280 °C), and by far more with bulky ligands, so it's shifted to match a like calculated state where there is one. For a bulky precursor that is bonded or reacting on an insulator's layer, that shift instead comes from fits of ours to how tightly its structure is held, made on about 4,000 calculated states. With each face left out in turn, they miss those states' thermal part by 5% on average (about threefold in a rate at 250 °C). They're less sure in the most crowded states, and at a top that is no saddle. On a conductor's layer the same fits are used, and are less sure, since they were made on insulators. They're corrected there by half of their mean miss on the clean face, for that precursor or else for others. Every site is taken to cover 0.2 nm², to match the calculated one, to ignore its neighbours and to trap each molecule that strikes it while it's empty. Desorption follows from that by detailed balance. “At once” marks a constant over kT/h, about 10¹³ s⁻¹, where this theory fails and no spread is given. A reaction's rate is how fast an unreacted site is converted for good, if that were its only reaction. A product can fall back until its by-product leaves, or until a further step uses it up, which is assumed to take a second. Only the time that a site spends unreacted is counted, so a rate can exceed that step's. A reaction with no barrier, whose product lies below the bound molecule, is taken straight from the gas, with no wait as that molecule, so its rate is an upper limit. The rate includes the wait for a molecule, so it can't exceed the collisions, and methods that all reach that limit may still differ on the barrier. Tunnelling, other conformers and a weakly bound molecule's free gliding are left out, so the spread isn't the whole error. These are single steps on an ideal face, and not rates of growth."}, "known_errors": ["This method's transition states missed our check against measurements: r²SCAN+rVV10 put 18 of 19, mostly of small molecules on silicon and metals, lower against the gas than experiments do, and was off by 0.38 eV on average (76% of their mean size, or 3.7 decades in a rate at 250 °C), and rev-vdW-DF2 by 0.30 eV (59%). A second check judged r²SCAN+rVV10's mean errors by pass marks that we fixed beforehand. Its measurements are mostly of small molecules, and its desorptions mostly of weakly bound ones, near 200 K. The 55 free-energy barriers to desorption from metals were 22% off, mostly too high, which passes, but is no better than guessing one value for all (rev-vdW-DF2 was 30% off, mostly too low, and misses). Without Au and Ag r²SCAN+rVV10's error is 32%, which would miss. The 31 on bare oxides and graphite were 18% off, which passes (rev-vdW-DF2 was 29% off, and misses). The 20 prefactors of desorption were 1.5 decades off, mostly too high, which only just passes, but is no better than guessing one value for all. The 16 free-energy barriers to a first reaction on metals were 26% off, mostly too low, which misses (rev-vdW-DF2 was 26% off, mostly too low, and misses). The 14 free-energy barriers to a layer's decomposition on metals were 51% off, mostly too high, which misses, and is no better than guessing one value for all (rev-vdW-DF2 was 50% off, and misses). The worst was four times too high, in a perfect layer that left its fragments no free site, and 3 more layers gave no value. The 10 chances that a precursor reacts at a collision were 4.2 decades off, too high in 8, which misses, and is no better than guessing one value for all (rev-vdW-DF2 was 4.0 decades off, too high in 8, and misses). About half of those references are our estimates from the dose that saturates a face, whereas the calculation is for its best site. The 12 chances that H₂ or CH₄ reacts at a collision with a metal were 1.6 decades off, too high in 12, which passes (rev-vdW-DF2 was 1.0 decades off, too high in 10, and passes). The 43 full layers' densities were 27% off, which misses. On metals the outcome was right for 42 of 43 molecules that react on heating, and 18 of 27 that leave whole, which misses. Another 5 of its slowest cases hadn't ended. No rate was checked for a precursor of Mo, Ru or Hf, on a native oxide, or for any precursor on a layer.", "The layer is one packing in a small periodic cell, on an ideal slab, and a missing molecule repeats in every cell. A real layer has a range of gaps, and boundaries and dirt, and can spread aside to make room. A co-reactant can also change it, as by hydrolysing a silane's remaining ligands. So these numbers don't say whether a real film grows. No barrier in a layer has been checked against a measurement.", "Forty cases on layers were searched again, from another seed and with twice the effort. In r²SCAN+rVV10, 76 bound states moved by 0.06 eV on average (5% of the binding), and three were lower by 0.2 to 0.9 eV. 126 reactions' tops moved by 0.15 eV (13% of their mean distance from the gas's level): 12 were lower by 0.2 to 1.3 eV, and 14 higher by 0.2 to 1.0. So the fastest rate at 250 °C moved over a hundredfold on 17 of 75 faces. Both searches share their potentials and their rules for sites, and can miss the same path.", "Outside the rates, energies are electronic ones, extrapolated to no smearing, with no zero-point, thermal or entropy terms and no spin–orbit coupling. They hold for this slab and coverage, and the slab's size wasn't varied for this case.", "These are calculated steps on ideal slabs, and no forecast of whether or where a film grows, even where the methods agree. A rule that we built on such steps called 22 of 50 published cases of selective deposition rightly (44%), where always saying “no selectivity” gets 25."], "on_the_full_layer": {"the_layer_alone": {"room_above_the_roomiest_site_Å": 3.2, "work_function_eV": 3.72, "dipole_e_Å": 1.22}, "binding": {"value": {"quantity": "adsorption energy of the whole precursor, which is negative where it binds", "eV": {"r²SCAN+rVV10": -2.05, "optB88-vdW": -1.85, "rev-vdW-DF2": -1.65}, "agreement": "The slab's 3 methods with dispersion agree on the sign, and span 0.40 eV, or 20% of r²SCAN+rVV10's value."}, "held_by": "bonding of its Al to an inhibitor's N", "shortest_distances_Å": {"its Al to an inhibitor's N": 1.93}, "height_of_its_Al_above_the_undisturbed_layer's_highest_heavy_atom_Å": 1.2, "bader_charge_of_the_bound_molecule_e": 0.04}, "reactions": [{"sort": "scission of its Al–Me bond", "equation": "AlMe₂(OiPr) → AlMe(OiPr)* + Me*", "outcome": "DFT converged a saddle, which in the learned potential leads from the whole precursor to the products. On the way in between the inhibitors, the potential found no hump that lay above both its own top of the reaction and a level 1.1 eV under the gas.", "values": [{"quantity": "energy of the saddle, from the layer and the gas apart", "eV": {"r²SCAN+rVV10": -1.46, "optB88-vdW": -1.07, "rev-vdW-DF2": -1.02}, "agreement": "The slab's 3 methods with dispersion agree on the sign, and span 0.44 eV, or 30% of r²SCAN+rVV10's value."}, {"quantity": "barrier, from the bound precursor to the saddle", "eV": {"r²SCAN+rVV10": 0.59, "optB88-vdW": 0.78, "rev-vdW-DF2": 0.62}, "agreement": "The slab's 3 methods with dispersion span 0.19 eV, or 32% of r²SCAN+rVV10's value."}, {"quantity": "reaction energy with all the products on the surface, from the layer and the gas apart", "eV": {"r²SCAN+rVV10": -1.61, "optB88-vdW": -1.28, "rev-vdW-DF2": -1.22}, "agreement": "The slab's 3 methods with dispersion agree on the sign, and span 0.39 eV, or 24% of r²SCAN+rVV10's value."}], "states": [{"state": "the reaction's top", "energy_eV": -1.46, "lengths_Å": {"Al140–C145": 2.58, "Al140–Ru97": 2.7, "C145–Ru77": 2.18}, "height_of_its_Al_above_the_undisturbed_layer's_highest_heavy_atom_Å": 0.0, "bonded_neighbours_Å": {"Ru77": "C145 2.18, 9 Ru at 2.65 to 2.75, Al140 3.10", "Ru97": "O152 2.33, 9 Ru at 2.59 to 2.78, Al140 2.70", "Al140": "O152 1.78, C141 1.99, Ru98 2.45, Ru97 2.70, Ru77 3.10", "C145": "H147 1.08, H146 1.10, H148 1.11, Ru77 2.18"}, "bader_charges_e": {"Ru77": 0.12, "Ru97": 0.04, "Al140": 2.26, "C145": -0.29}, "work_function_eV": 3.6, "dipole_e_Å": 1.31}, {"state": "the products on the surface", "energy_eV": -1.61, "lengths_Å": {"Al140–C145": 3.49, "Al140–Ru97": 2.77, "C145–Ru77": 2.14}, "height_of_its_Al_above_the_undisturbed_layer's_highest_heavy_atom_Å": -0.1, "bonded_neighbours_Å": {"Ru77": "C145 2.14, 9 Ru at 2.60 to 2.72", "Ru97": "O152 2.28, 9 Ru at 2.60 to 2.73, Al140 2.77", "Al140": "O152 1.78, C141 1.98, Ru98 2.50, Ru93 2.63, Ru97 2.77", "C145": "H147 1.08, H148 1.09, H146 1.10, Ru77 2.14"}, "bader_charges_e": {"Ru77": 0.14, "Ru97": 0.1, "Al140": 2.18, "C145": -0.2}, "work_function_eV": 3.65, "dipole_e_Å": 1.27}], "positions_Å": {"the reaction's top": "Ru77 9.43 0.75 12.43; Ru97 10.86 -1.55 12.37; Ru98 8.09 -1.58 12.27; Al140 9.17 -1.56 14.47; C141 8.28 -2.20 16.13; H142 7.77 -1.44 16.74; H143 9.04 -2.66 16.77; H144 7.54 -2.97 15.91; C145 9.29 1.01 14.60; H146 8.60 1.85 14.74; H147 10.25 1.27 15.03; H148 8.87 0.28 15.32; C149 13.18 -1.30 15.59; C150 11.75 -0.79 15.56; C151 11.19 -0.72 16.97; O152 10.93 -1.58 14.70; H153 13.81 -0.56 16.08; H154 13.56 -1.43 14.56; H155 13.29 -2.25 16.11; H156 11.79 0.21 15.12; H157 10.19 -0.30 16.99; H158 11.16 -1.72 17.41; H159 11.84 -0.09 17.58"}}, {"sort": "an attack at the N that anchors the inhibitor, with a ligand going to the face's Ru", "equation": "[C₆H₆N]* + AlMe₂(OiPr) → Me* + [C₆H₆N]AlMe(OiPr)*", "outcome": "Its products didn't keep their bonds as DFT relaxed them."}], "not_searched": ["The clean face's reaction AlMe₂(OiPr) → C₅H₁₂AlO* + H*, by C–H scission wasn't searched here."], "rates": {"celsius": [150, 250, 350], "gas_pressure_Pa": 10, "log10_collisions_with_a_site_per_second": [4.4, 4.3, 4.3], "the_whole_molecule": {"vibrations": "estimated", "entropy_of_adsorption_J_per_mol_K_at_250_C_and_1_bar": -247, "desorption": {"log10_prefactor_per_second_at_250_C": 21.0, "arrhenius_activation_energy_eV_at_250_C": {"r²SCAN+rVV10": 1.98, "rev-vdW-DF2": 1.58, "optB88-vdW": 1.78}, "log10_rate_constant_per_second": {"r²SCAN+rVV10": [-2.6, 1.9, 5.0], "rev-vdW-DF2": [2.2, 5.8, 8.2], "optB88-vdW": [-0.2, 3.9, 6.6], "spread": [4.8, 3.9, 3.2]}}, "log10_share_of_sites_taken_if_it_did_not_react": {"r²SCAN+rVV10": [0.0, 0.0, -0.8], "rev-vdW-DF2": [0.0, -1.5, -3.9], "optB88-vdW": [0.0, -0.1, -2.3], "spread": [0.0, 1.5, 3.1]}}, "reactions": [{"equation": "AlMe₂(OiPr) → AlMe(OiPr)* + Me*", "note": "By r²SCAN+rVV10 at 150 °C its product mostly falls back, so its rate rests on the assumed further step, and would be higher if that is quicker.", "vibrations": "estimated", "over_its_transition_state_from_the_bound_molecule": {"log10_prefactor_per_second_at_250_C": 11.8, "arrhenius_activation_energy_eV_at_250_C": {"r²SCAN+rVV10": 0.58, "rev-vdW-DF2": 0.61, "optB88-vdW": 0.77}, "log10_rate_constant_per_second": {"r²SCAN+rVV10": [4.9, 6.2, 7.1], "rev-vdW-DF2": [4.5, 5.9, 6.8], "optB88-vdW": [2.7, 4.4, 5.6], "spread": [2.2, 1.8, 1.5]}}, "log10_reverse_rate_constant_per_second": {"r²SCAN+rVV10": [10.6, 10.9, 11.1], "rev-vdW-DF2": [10.0, 10.4, 10.7], "optB88-vdW": [9.9, 10.3, 10.6], "spread": [0.7, 0.6, 0.5]}, "log10_rate_of_first_reaching_its_product_per_site_per_second": {"r²SCAN+rVV10": [4.3, 4.3, 4.3], "rev-vdW-DF2": [4.1, 4.1, 2.9], "optB88-vdW": [2.7, 4.0, 3.2], "spread": [1.6, 0.3, 1.4]}, "log10_rate_per_site_per_second": {"r²SCAN+rVV10": [-5.7, -4.7, -4.8], "rev-vdW-DF2": [-5.6, -6.1, -7.8], "optB88-vdW": [-7.2, -6.0, -7.4], "spread": [1.6, 1.4, 3.0]}}]}}, "on_the_layer_with_one_molecule_missing": {"the_layer_alone": {"room_above_the_roomiest_site_Å": 4.9, "work_function_eV": 4.07, "dipole_e_Å": 0.94}, "binding": {"value": {"quantity": "adsorption energy of the whole precursor, which is negative where it binds", "eV": {"r²SCAN+rVV10": -2.49, "optB88-vdW": -2.08, "rev-vdW-DF2": -2.04}, "agreement": "The slab's 3 methods with dispersion agree on the sign, and span 0.45 eV, or 18% of r²SCAN+rVV10's value."}, "held_by": "bonding of its Al to the face's Ru, bonding of its C to the face's Ru and bonding of its O to the face's Ru", "shortest_distances_Å": {"its C to the face's Ru": 2.25, "its Al to the face's Ru": 2.55}, "height_of_its_Al_above_the_undisturbed_layer's_highest_heavy_atom_Å": -0.1, "bader_charge_of_the_bound_molecule_e": 0.24}, "reactions": [{"sort": "scission of its Al–Me bond", "equation": "AlMe₂(OiPr) → AlMe(OiPr)* + Me*"}, {"sort": "the reaction of a pose as DFT relaxed it", "equation": "AlMe₂(OiPr) → its products* (Al–C parted)", "outcome": "A pose that the learned potential had reached from the gas, with springs keeping the precursor whole, reacted as DFT relaxed it. No barrier before that pose was searched for.", "values": [{"quantity": "reaction energy with all the products on the surface, from the layer and the gas apart", "eV": {"r²SCAN+rVV10": -2.78, "optB88-vdW": -2.34, "rev-vdW-DF2": -2.35}, "agreement": "The slab's 3 methods with dispersion agree on the sign, and span 0.44 eV, or 16% of r²SCAN+rVV10's value."}], "states": [{"state": "the products on the surface", "energy_eV": -2.78, "height_of_its_Al_above_the_undisturbed_layer's_highest_heavy_atom_Å": -0.1, "bonded_neighbours_Å": {"Al127": "O139 1.80, C132 1.96, Ru81 2.50, Ru76 2.62, Ru85 2.80"}, "bader_charges_e": {"Al127": 2.22}, "work_function_eV": 3.8, "dipole_e_Å": 1.16}], "positions_Å": {"the products on the surface": "Ru76 -1.33 0.72 12.41; Ru81 -2.73 3.12 12.29; Ru85 0.03 3.13 12.35; Ru96 -0.02 -1.53 12.29; Al127 -1.68 2.35 14.43; C128 -0.70 -0.27 14.25; H129 -0.05 0.32 14.90; H130 -0.09 -1.25 14.20; H131 -1.57 -0.58 14.83; C132 -2.50 1.95 16.16; H133 -1.77 1.68 16.94; H134 -3.21 1.12 16.06; H135 -3.07 2.80 16.53; C136 1.57 3.38 16.30; C137 0.58 4.04 15.36; C138 -0.47 4.87 16.08; O139 -0.01 3.03 14.55; H140 2.07 4.12 16.93; H141 2.33 2.84 15.73; H142 1.06 2.67 16.95; H143 1.13 4.72 14.68; H144 -1.17 5.30 15.35; H145 -1.02 4.26 16.80; H146 0.01 5.69 16.62"}}], "not_searched": ["No further reaction was searched, since in the learned potential the precursor reacts freely with the face itself."], "rates": {"celsius": [150, 250, 350], "gas_pressure_Pa": 10, "log10_collisions_with_a_site_per_second": [4.4, 4.3, 4.3], "the_whole_molecule": {"vibrations": "estimated", "entropy_of_adsorption_J_per_mol_K_at_250_C_and_1_bar": -228, "desorption": {"log10_prefactor_per_second_at_250_C": 20.0, "arrhenius_activation_energy_eV_at_250_C": {"r²SCAN+rVV10": 2.43, "rev-vdW-DF2": 1.97, "optB88-vdW": 2.01}, "log10_rate_constant_per_second": {"r²SCAN+rVV10": [-8.9, -3.3, 0.4], "rev-vdW-DF2": [-3.5, 1.0, 4.1], "optB88-vdW": [-4.0, 0.6, 3.7], "spread": [5.4, 4.3, 3.7]}}, "log10_share_of_sites_taken_if_it_did_not_react": {"r²SCAN+rVV10": [0.0, 0.0, 0.0], "rev-vdW-DF2": [0.0, 0.0, -0.2], "optB88-vdW": [0.0, 0.0, -0.1], "spread": [0.0, 0.0, 0.2]}}, "reactions": [{"equation": "AlMe₂(OiPr) → AlMe(OiPr)* + Me*"}, {"equation": "AlMe₂(OiPr) → its products* (Al–C parted)", "note": "No barrier was found on the path to its product, so its rate is an upper limit.", "vibrations": "estimated", "log10_chance_that_a_colliding_molecule_reacts_before_it_leaves": {"r²SCAN+rVV10": [0.0, 0.0, 0.0], "rev-vdW-DF2": [0.0, 0.0, -1.5], "optB88-vdW": [0.0, 0.0, -1.5], "spread": [0.0, 0.0, 1.5]}, "log10_rate_per_site_per_second_if_it_were_the_only_reaction": {"r²SCAN+rVV10": [4.4, 4.3, 4.3], "rev-vdW-DF2": [4.4, 4.3, 2.8], "optB88-vdW": [4.4, 4.3, 2.8], "spread": [0.0, 0.0, 1.5]}}]}}, "run_times": ["annealing of the layer with the learned potential PET-MAD and D3(BJ), 2 runs (126 to 139 atoms): 431 to 497 s each on 16 vCPUs (AMD EPYC).", "search for the precursor's poses on the layer with the learned potential PET-MAD and D3(BJ), 2 runs (146 to 159 atoms): 711 to 960 s each on 16 vCPUs (AMD EPYC).", "search for the precursor's reaction in the layer with the learned potential PET-MAD and D3(BJ), 3 runs (146 to 159 atoms): 2,342 to 3,271 s each on 16 vCPUs (AMD EPYC, Intel Xeon).", "r²SCAN+rVV10 relaxation of a molecule in the DFT code, with the learned potential PET-MAD choosing the steps (20 atoms): 69 s on 8 vCPUs (Intel Xeon).", "r²SCAN+rVV10 single point of a molecule in the DFT code, with a search for lower electronic states (20 atoms): 40 s on 8 vCPUs (AMD EPYC).", "r²SCAN+rVV10 relaxation, with the learned potential PET-MAD choosing the steps, 15 runs (126 to 159 atoms): 87 to 1,488 s each on 16 vCPUs (AMD EPYC, Intel Xeon).", "anneals by molecular dynamics, and relaxations with a learned potential, and not DFT, 8 runs (146 to 159 atoms): 137 to 274 s each on one shared H100.", "r²SCAN+rVV10 single point, with a search for lower electronic states, 11 runs (126 to 159 atoms): 1,516 to 6,905 s each on 16 vCPUs (AMD EPYC, Intel Xeon).", "r²SCAN+rVV10 search for a saddle in the DFT code, with the learned potential PET-MAD choosing the steps, 4 runs (146 to 159 atoms): 1,450 to 3,727 s each on 16 vCPUs (AMD EPYC, Intel Xeon).", "rev-vdW-DF2 single point, with a search for lower electronic states, 11 runs (126 to 159 atoms): 676 to 2,693 s each on 16 vCPUs (AMD EPYC, Intel Xeon).", "optB88-vdW single point, with a search for lower electronic states, 11 runs (126 to 159 atoms): 556 to 3,124 s each on 16 vCPUs (AMD EPYC, Intel Xeon).", "rev-vdW-DF2 single point of a molecule in the DFT code, with a search for lower electronic states (20 atoms): 150 s on 8 vCPUs (Intel Xeon).", "optB88-vdW single point of a molecule in the DFT code, with a search for lower electronic states (20 atoms): 40 s on 8 vCPUs (AMD EPYC)."]}